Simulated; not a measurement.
{"formula": "Ba5Sb3", "space_group": "P6_3/mcm", "property": "effective masses", "method": {"name": "r²SCAN+rVV10 without spin–orbit coupling or phonons, as the bare bands' conductivity masses, averaged over each edge's carriers at 300 K", "program": "The DFT code and BoltzTraP2 26.3.1", "known_error": "We have no test on magnets, whose masses depend strongly on the functional."}, "notes": ["A carrier's mass is the harmonic mean over directions.", "The distance to the next band is the least at one k-point, among the states within 0.1 eV of the edge.", "The masses are averaged over magnetic domains.", "The moments are held in their order, which a real crystal may have lost at 300 K. Another order, even of nearly the same energy, can halve or double a heavy mass.", "The remaining notes are on the crystal's structure and ground state.", "r²SCAN+rVV10 can choose the wrong magnetic order, or give one to a crystal that really has none."], "structure": {"cell": {"a": 10.053, "c": 7.753}, "sites": [["Ba", "4d", "1/3", "2/3", 0], ["Ba", "6g", 0.2563, 0, 0.25], ["Sb", "6g", 0.6096, 0, 0.25]], "relaxed_in": "r²SCAN+rVV10", "starting_structure": "a calculated one from the Materials Project"}, "values": {"electron_mass_mₑ": 0.66, "electron_masses_by_direction_mₑ": {"in the ab plane": 1.1, "along c": 0.38}, "electron_density_of_states_mass_mₑ": 1.2, "effective_density_of_conduction_states_at_300_K_per_cm3": 3.4e+19, "distance_to_the_next_conduction_band_of_its_spin_eV": 0.0, "hole_mass_mₑ": 2.6, "hole_masses_by_direction_mₑ": {"in the ab plane": 1.9, "along c": 9.8}, "hole_density_of_states_mass_mₑ": 4.7, "effective_density_of_valence_states_at_300_K_per_cm3": 2.5e+20, "distance_to_the_next_valence_band_of_its_spin_eV": 0.08}, "ground_state": {"method": "r²SCAN+rVV10", "program": "dft", "energy_above_hull_meV_per_atom": 0, "magnetic_order": "antiferromagnetic"}, "notes_on_the_results": {"notes": ["The magnetic cell is twice as large as the crystal's primitive cell. That folds the bands, so the next band can be the same one, brought from another wavevector.", "The remaining notes are on the crystal's structure and ground state.", "Each spin is spread over several atoms or lies between them. The spin density's absolute value adds up to 0.88 μB per formula unit, and the moments within atomic spheres, without their signs, to 0.10. The state that counts as parallel spins has a net moment of 1.00 μB per formula unit."]}, "run_times": {"this_property": ["r²SCAN+rVV10 single point with band energies, 6 runs (32 atoms, 48 k-points, spin-polarised): from 2.6 min (bands at 12 k-points) to 17 min (bands at 320 k-points) on 16 vCPUs (Intel Xeon), summing to 73 min.", "BoltzTraP2, band interpolation and Boltzmann transport (32 atoms, 18 bands, 482 irreducible k-points): 9 s on 16 vCPUs (AMD EPYC).", "Together these used 19 vCPU-hours."]}}